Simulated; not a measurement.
{"material": "amorphous SiO₂/largely crystalline HfO₂ with an oxide layer of 50% Ba and 50% Nd", "family": "dipole layers between amorphous silica and largely crystalline hafnia", "design": {"dopant": "Ba", "codopant": "Nd", "share": 50}, "added_cations_1e14_per_cm2": {"Ba": 3.63, "Nd": 3.63}, "method": "Learned potentials made this structure. NEP89 quenched the two films, and PET-MAD relaxed them, and then, with every mass set to 25 u, melted the middle of the stack at 5000 K, held it at 3200 K for 4.5 ps, cooled it to 1400 K in 9 ps and then to 100 K, and relaxed it. r²SCAN in our DFT code at 500 eV (PAW, Γ point, dipole correction) then relaxed it for up to 12 steps, towards 0.12 eV/Å. Atoms tagged 0 stayed where the potentials put them, and those tagged 2 moved as one body. The undoped stacks' and crystalline oxides' values were calculated beforehand in our DFT code, with the same PAW files. A threshold shift is the vacuum step of a blank, which is the same stack with a layer of HfO₂, less this stack's. The learned potential is poor for open 4f shells, so it melted La in place of Nd, and only the DFT relaxation tells the two apart. There Nd is trivalent, with its 4f electrons held in the core, so their levels are left out of the gap.", "check_against_measurements": "This method missed its check: for six elements, differences between mean shifts were 0.32 V off, where 0.25 was allowed and predicting no change gives 0.44. That supports a large change's direction, and not its size. The other quantities are unchecked. No measured shift was compared for Ba. No measured shift was compared for Nd.", "limits": "There is no silicon channel, gate metal or fixed charge, and the layer was put at the interface by hand. The potentials have no explicit long-range electrostatics. PET-MAD's energies favour large dipoles more than r²SCAN's do, so it probably exaggerates differences between layers. The slab's free faces can set its gap. The melt's height is fixed by an assumed volume for each oxide, which the added thickness mostly repeats.", "note": "This is one small glass. Its step scatters from glass to glass by 0.6 to 1.2 V, depending on the layer, so only the mean of many is a prediction. A state's shares are as our DFT code divides it among the atoms, and another division would give other shares.", "caution": "Some of these results are doubtful; see the notes after them.", "zero_of_the_shifts": "The blank only adds HfO₂ to HfO₂, which should shift nothing, yet its vacuum step lies 0.26 ± 0.05 V from that of the stack with no layer, for an unknown cause. So the zero of these shifts is unsure by about that much, and those from the blank were mostly more negative than the measured ones.", "threshold_shift_of_all_cells_V": {"mean": -1.04, "standard_error": 0.076, "cells": 128, "mean_from_the_stack_with_no_layer": -0.775}, "r2SCAN": {"vacuum_step_hafnia_less_silica_eV": -1.796, "slab_gap_eV": 3.921, "highest_filled_state_shares": {"O": 0.94, "Si": 0.03, "Hf": 0.01, "Ba": 0.01, "Nd": 0.01}, "lowest_empty_state_shares": {"O": 0.41, "Si": 0.0, "Hf": 0.59, "Ba": 0.0, "Nd": 0.0}, "threshold_shift_V": -0.128, "largest_force_left_eV_per_angstrom": 0.103, "dopants": {"Ba": {"effective_coordination_number": 6.34, "oxygen_bond_angstrom": 2.761, "share_of_its_oxygens_on_Si": 0.55, "share_of_its_oxygens_on_Hf": 0.48}, "Nd": {"effective_coordination_number": 5.08, "oxygen_bond_angstrom": 2.393, "share_of_its_oxygens_on_Si": 0.53, "share_of_its_oxygens_on_Hf": 0.58}}, "Si_O_Si_bridges": 42, "oxygens_on_one_Si": 12, "O_O_bonds": 0}, "structure_from_the_learned_potentials": {"cell_angstrom": [10.5, 10.5, 30.0], "elements": "O O O O O Si O Si O O O O Si O Si O Si O Si O O O O Si O Si Si Si O Si O O O Si O Si Si O Si Si O O Si O O Si O Si O O O O O O O Si Si O O O O Si O O O O O O Si O O Si O O O O Hf O Hf Hf Hf Hf O O O O O O O Hf O O O O O O Hf O Hf Hf O O O O O O Hf O O O O Hf O Hf O O O Hf O Hf O O O O Hf O O O O O Hf Hf Hf O O Hf Hf O O Hf O Hf Hf Hf Ba O Ba O Nd O Nd O O Ba O O O Ba Nd O Nd O", "tags": "111010001010100110011111111010010001111111010010001100111010000001000010112111222221212221211121221211112122112121212222221122122212111112112112111111111111111111", "positions_angstrom": [[3.875, 2.271, 10.008], [2.501, 7.477, 9.985], [4.943, 7.336, 10.651], [7.817, 4.798, 8.26], [9.212, 6.728, 12.812], [1.522, 1.25, 6.51], [5.402, 3.393, 8.004], [4.64, 0.647, 6.641], [6.272, 0.006, 13.382], [2.52, 8.545, 5.69], [3.998, 4.986, 9.984], [1.077, 5.396, 6.99], [4.261, 0.779, 9.675], [9.558, 6.74, 8.222], [8.636, 4.002, 7.104], [9.538, 0.993, 9.617], [3.587, 6.459, 10.642], [3.071, 0.876, 6.396], [10.462, 2.067, 8.863], [3.911, 9.163, 14.539], [7.069, 6.236, 15.003], [7.478, 6.992, 9.577], [3.516, 1.501, 14.378], [8.359, 5.575, 12.16], [9.862, 2.17, 11.972], [6.999, 4.679, 14.601], [3.674, 0.056, 15.276], [1.106, 8.886, 6.407], [0.837, 4.467, 12.21], [4.436, 5.568, 6.008], [0.708, 10.421, 5.947], [0.732, 2.983, 9.982], [4.964, 9.688, 6.007], [10.241, 6.297, 6.802], [1.336, 2.779, 5.904], [6.509, 10.305, 11.822], [1.974, 5.265, 13.127], [7.756, 0.808, 11.462], [2.254, 2.425, 13.888], [9.367, 0.744, 11.221], [3.082, 5.944, 12.098], [8.982, 5.168, 10.652], [2.011, 4.146, 6.536], [10.085, 10.03, 11.922], [1.316, 8.785, 8.034], [4.153, 4.334, 8.488], [1.967, 2.142, 12.298], [5.995, 3.208, 6.479], [0.04, 7.7, 6.024], [4.352, 5.691, 7.629], [7.982, 4.35, 13.223], [7.545, 3.696, 15.787], [7.597, 3.036, 6.374], [9.241, 5.176, 6.135], [3.042, 10.151, 9.684], [0.738, 2.972, 11.583], [6.542, 7.324, 10.838], [9.753, 3.099, 7.845], [6.914, 8.741, 11.534], [5.626, 4.54, 5.614], [3.855, 8.33, 7.929], [4.02, 8.399, 6.299], [4.667, 7.1, 5.563], [5.421, 1.825, 5.875], [1.115, 1.322, 8.055], [5.293, 0.286, 10.873], [2.792, 3.655, 7.89], [5.012, 0.698, 8.225], [2.661, 8.774, 8.951], [3.067, 4.83, 5.494], [2.776, 3.998, 13.881], [8.626, 5.834, 9.19], [7.457, 6.017, 18.603], [0.232, 3.502, 17.434], [2.341, 2.13, 24.504], [9.396, 5.738, 20.838], [3.808, 8.984, 20.494], [5.831, 6.018, 20.844], [7.591, 8.528, 24.077], [2.339, 5.941, 22.982], [0.591, 8.529, 24.08], [0.591, 3.277, 24.079], [7.591, 7.054, 22.689], [9.317, 0.56, 20.832], [0.59, 9.779, 22.495], [5.019, 8.134, 17.094], [0.591, 1.806, 22.69], [5.842, 7.383, 24.503], [0.591, 4.529, 22.497], [5.629, 6.888, 18.505], [9.339, 9.822, 24.45], [3.928, 7.178, 19.609], [0.733, 6.506, 18.413], [3.097, 3.198, 20.036], [9.34, 2.13, 24.503], [0.14, 8.102, 15.947], [4.091, 8.527, 24.08], [7.59, 1.805, 22.689], [5.829, 10.008, 17.837], [5.84, 5.941, 22.981], [8.314, 3.254, 19.622], [2.168, 5.74, 20.871], [1.192, 1.24, 18.86], [6.106, 8.651, 19.644], [2.34, 7.381, 24.506], [9.529, 8.483, 20.354], [5.84, 0.692, 22.979], [9.34, 7.381, 24.505], [2.481, 0.389, 20.825], [1.835, 8.507, 20.316], [4.088, 4.527, 22.498], [0.547, 10.153, 20.091], [7.59, 9.778, 22.493], [4.055, 4.926, 20.27], [4.089, 9.777, 22.496], [3.906, 9.995, 18.794], [2.338, 9.822, 24.454], [2.34, 0.692, 22.98], [0.591, 7.056, 22.69], [9.341, 0.693, 22.978], [5.84, 2.132, 24.504], [5.84, 4.573, 24.456], [6.032, 0.492, 20.934], [5.822, 3.594, 20.382], [7.59, 3.277, 24.08], [4.091, 1.805, 22.69], [8.722, 9.43, 14.687], [4.09, 7.054, 22.693], [7.588, 4.528, 22.496], [2.338, 4.572, 24.456], [6.788, 1.974, 19.816], [9.341, 5.942, 22.98], [7.821, 9.532, 20.438], [0.95, 2.253, 14.781], [5.375, 1.683, 18.406], [0.94, 1.861, 16.822], [3.236, 1.519, 19.069], [9.34, 4.571, 24.453], [7.57, 0.235, 18.811], [9.318, 9.472, 16.64], [5.841, 9.823, 24.453], [0.521, 6.922, 20.245], [7.54, 4.961, 20.295], [4.091, 3.277, 24.081], [9.462, 5.496, 16.664], [1.362, 6.342, 14.092], [8.547, 1.623, 14.297], [9.703, 0.877, 16.476], [0.031, 8.344, 13.538], [4.701, 5.06, 18.256], [4.976, 3.266, 16.528], [7.386, 8.983, 16.947], [6.806, 6.086, 11.874], [0.391, 3.446, 20.088], [5.095, 0.376, 16.121], [2.98, 2.393, 17.26], [2.327, 10.458, 16.21], [5.006, 3.234, 11.951], [2.036, 8.228, 17.189], [5.507, 4.099, 14.357], [6.314, 8.528, 14.761], [0.267, 9.416, 18.228]]}, "structure_after_r2SCAN": {"cell_angstrom": [10.5, 10.5, 30.0], "elements": "O O O O O Si O Si O O O O Si O Si O Si O Si O O O O Si O Si Si Si O Si O O O Si O Si Si O Si Si O O Si O O Si O Si O O O O O O O Si Si O O O O Si O O O O O O Si O O Si O O O O Hf O Hf Hf Hf Hf O O O O O O O Hf O O O O O O Hf O Hf Hf O O O O O O Hf O O O O Hf O Hf O O O Hf O Hf O O O O Hf O O O O O Hf Hf Hf O O Hf Hf O O Hf O Hf Hf Hf Ba O Ba O Nd O Nd O O Ba O O O Ba Nd O Nd O", "tags": "111010001010100110011111111010010001111111010010001100111010000001000010112111222221212221211121221211112122112121212222221122122212111112112112111111111111111111", "positions_angstrom": [[3.92, 2.262, 10.03], [2.503, 7.477, 9.971], [4.954, 7.311, 10.639], [7.817, 4.798, 8.26], [9.235, 6.804, 12.68], [1.522, 1.25, 6.51], [5.402, 3.393, 8.004], [4.64, 0.647, 6.641], [6.331, 0.084, 13.383], [2.52, 8.545, 5.69], [3.981, 4.985, 9.982], [1.077, 5.396, 6.99], [4.287, 0.768, 9.687], [9.558, 6.74, 8.222], [8.636, 4.002, 7.104], [9.559, 0.976, 9.606], [3.584, 6.463, 10.628], [3.071, 0.876, 6.396], [10.462, 2.067, 8.863], [4.064, 9.218, 14.533], [7.185, 6.393, 14.947], [7.5, 7.005, 9.611], [3.646, 1.538, 14.217], [8.403, 5.594, 12.126], [9.913, 2.118, 11.974], [7.089, 4.826, 14.593], [3.862, 0.165, 15.182], [1.106, 8.886, 6.407], [0.841, 4.455, 12.196], [4.436, 5.568, 6.008], [0.708, 10.421, 5.947], [0.722, 2.998, 9.966], [4.964, 9.688, 6.007], [10.241, 6.297, 6.802], [1.336, 2.779, 5.904], [6.544, 10.292, 11.833], [1.972, 5.269, 13.097], [7.839, 0.714, 11.46], [2.354, 2.446, 13.794], [9.441, 0.693, 11.205], [3.07, 5.974, 12.085], [8.99, 5.133, 10.63], [2.011, 4.146, 6.536], [10.221, 9.982, 11.839], [1.316, 8.785, 8.034], [4.153, 4.334, 8.488], [2.037, 2.165, 12.215], [5.995, 3.208, 6.479], [0.04, 7.7, 6.024], [4.352, 5.691, 7.629], [8.106, 4.42, 13.265], [7.572, 3.856, 15.817], [7.597, 3.036, 6.374], [9.241, 5.176, 6.135], [3.062, 10.142, 9.694], [0.76, 2.963, 11.562], [6.545, 7.299, 10.872], [9.753, 3.099, 7.845], [6.878, 8.692, 11.64], [5.626, 4.54, 5.614], [3.855, 8.33, 7.929], [4.02, 8.399, 6.299], [4.667, 7.1, 5.563], [5.421, 1.825, 5.875], [1.115, 1.322, 8.055], [5.353, 0.257, 10.849], [2.792, 3.655, 7.89], [5.012, 0.698, 8.225], [2.661, 8.774, 8.951], [3.067, 4.83, 5.494], [2.836, 4.029, 13.819], [8.626, 5.834, 9.19], [7.717, 6.245, 18.473], [0.396, 3.636, 17.281], [2.588, 2.354, 24.361], [9.644, 5.956, 20.698], [4.051, 9.183, 20.362], [6.08, 6.242, 20.699], [7.838, 8.752, 23.934], [2.587, 6.165, 22.839], [0.838, 8.753, 23.937], [0.838, 3.501, 23.936], [7.838, 7.279, 22.546], [9.542, 0.784, 20.691], [0.837, 10.003, 22.352], [5.159, 8.338, 16.996], [0.839, 2.03, 22.546], [6.089, 7.607, 24.36], [0.838, 4.753, 22.354], [5.896, 7.121, 18.385], [9.586, 10.046, 24.307], [4.162, 7.379, 19.47], [0.991, 6.697, 18.264], [3.339, 3.434, 19.844], [9.587, 2.354, 24.36], [0.397, 8.295, 15.827], [4.339, 8.752, 23.937], [7.837, 2.029, 22.546], [6.022, 10.226, 17.724], [6.087, 6.165, 22.838], [8.563, 3.474, 19.487], [2.405, 5.965, 20.73], [1.393, 1.429, 18.752], [6.296, 8.885, 19.558], [2.588, 7.605, 24.362], [9.757, 8.703, 20.244], [6.087, 0.916, 22.836], [9.588, 7.605, 24.362], [2.721, 0.614, 20.699], [2.08, 8.716, 20.17], [4.336, 4.751, 22.355], [0.778, 10.36, 19.984], [7.837, 10.002, 22.35], [4.289, 5.158, 20.128], [4.336, 10.002, 22.353], [4.116, 10.208, 18.674], [2.585, 10.047, 24.31], [2.587, 0.916, 22.837], [0.838, 7.28, 22.547], [9.588, 0.917, 22.835], [6.088, 2.356, 24.361], [6.087, 4.797, 24.312], [6.299, 0.746, 20.789], [6.067, 3.828, 20.217], [7.838, 3.501, 23.937], [4.338, 2.029, 22.547], [8.825, 9.471, 14.633], [4.337, 7.278, 22.55], [7.836, 4.752, 22.353], [2.585, 4.796, 24.313], [7.025, 2.208, 19.636], [9.588, 6.166, 22.837], [8.053, 9.765, 20.3], [1.056, 2.255, 14.681], [5.577, 1.905, 18.253], [1.086, 1.971, 16.719], [3.438, 1.728, 18.912], [9.587, 4.795, 24.31], [7.78, 0.446, 18.659], [9.508, 9.566, 16.559], [6.088, 10.047, 24.31], [0.758, 7.141, 20.083], [7.791, 5.176, 20.153], [4.338, 3.501, 23.938], [9.746, 5.658, 16.451], [1.32, 6.327, 14.061], [8.526, 1.684, 14.279], [9.843, 0.965, 16.376], [0.047, 8.365, 13.467], [4.945, 5.295, 18.103], [5.106, 3.546, 16.49], [7.55, 9.08, 16.91], [6.818, 6.026, 11.863], [0.63, 3.666, 19.936], [5.29, 0.508, 15.996], [3.131, 2.564, 17.112], [2.544, 10.617, 16.163], [5.031, 3.295, 11.949], [2.284, 8.455, 17.104], [5.581, 4.292, 14.324], [6.434, 8.637, 14.779], [0.487, 9.589, 18.134]]}, "notes_on_the_results": {"known_limit": "Where our DFT code holds a lanthanide's 4f shell in the core, it uses pslibrary's PAW files with an added f projector. That projector was set by agreement with VASP, so a repeat in VASP isn't wholly independent. "}, "run_times": ["melt and quench of 2 cells with the learned potential PET-MAD, 64 runs (162 atoms): 2,136 to 4,537 s each on 4 vCPUs (AMD EPYC, Intel Xeon).", "r²SCAN relaxation in our DFT code, 128 runs (162 atoms): 134 to 1,223 s each on 16 vCPUs (AMD EPYC, Intel Xeon).", "HSE06 single point in our DFT code, 4 runs (162 atoms): 414 to 756 s each on 16 vCPUs (AMD EPYC, Intel Xeon)."]}